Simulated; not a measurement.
{"formula": "SnO2", "space_group": "Pa-3", "property": "point defect", "of": {"defect": "Sb on Sn's site"}, "method": {"name": "r²SCAN supercell at one k-point, searched from several starting structures in PBEsol, relaxed in VASP, given its energies by single points in our DFT code, corrected for its size, and set against HSE06's band edges", "program": "VASP 6.6.1 for the supercells' structures, with our DFT code for their energies, our DFT code for the band edges and the permittivity, and pydefect 0.10.1 for the correction", "known_error": "Twenty donors' levels were 0.15 eV from measured ones on average, but the seven deeper than 0.1 eV were 0.4 off and the worst 1.4; formation energies were 0.5 eV off for Schottky and Frenkel pairs, nearly all in halides, and a like calculation of neutral oxygen vacancies was 0.8 eV off. All those tests but the oxygen vacancies' had VASP's energies for the supercells, and not our DFT code's. The cells weren't relaxed again in our DFT code, which would usually change the energies only slightly."}, "notes": ["Charges from +1 to −1 were calculated, in a supercell of 96 atoms whose images lie 10.2 Å apart. There, at one mean-value k-point, away from Γ, VASP relaxed nine defect structures with PBEsol, and then, with r²SCAN, the best at each charge that the defect held. A relaxation stops, often at its first step in the second functional, once it is predicted to gain under 4 meV more in the first or 8 meV in the second, and that gain is counted. One that runs out of steps may have up to 50 meV left. The size correction (after Kumagai and Oba) uses a static permittivity of 21.", "The remaining notes are on the crystal's structure and ground state.", "The gap of an oxide of Zn, Cd, In or tetravalent Sn in r²SCAN is often half the real one."], "caution": "Some of these results are doubtful; see the notes after them.", "values": {"host_band_gap_eV": 2.57, "stable_charges": [1, 0], "further_charges_may_be_stable": true, "transition_levels": [{"charges": "+1/0", "above_valence_band_eV": 2.56, "below_conduction_band_eV": 0.01, "kind": "shallow donor"}], "formation_energy_with_fermi_level_at_valence_band_top_eV": {"+1": -2.5, "0": 0.06}, "formation_energy_with_fermi_level_in_mid_gap_eV": -1.22, "growth_for_these_energies": {"favours_the_defect": "most", "chemical_potentials_from_elements_at_0_K_eV": {"Sb": -0.57, "Sn": -1.39}, "in_equilibrium_with": ["solid SbO₂ from the Materials Project"]}}, "measured": ["Measured on SnO2 (P42/mnm): defect level below the conduction band 35 meV (for Sb, donor).", "Measured on SnO2 (P42/mnm): defect level below the conduction band 35 meV, or 0.035 eV (for Sb, donor).", "Measured on SnO2 (rutile, P42/mnm): defect level below the conduction band 0.034 eV (for Sb, donor, donor density 9.2e15 cm-3)."], "structure": {"cell": {"a": 5.101}, "sites": [["Sn", "4a", 0, 0, 0], ["O", "8c", 0.3397, 0.3397, 0.3397]], "relaxed_in": "r²SCAN", "starting_structure": "a calculated one from the Materials Project"}, "ground_state": {"method": "r²SCAN", "program": "our DFT code", "energy_above_hull_meV_per_atom": 99, "magnetic_order": "none"}, "notes_on_the_results": {"notes": ["Aligned by the mean electrostatic potential, HSE06's valence-band top lies 0.85 eV below r²SCAN's, and its conduction-band bottom 0.09 eV above r²SCAN's, whose gap is 1.62 eV with the supercell's settings. These values leave out spin–orbit coupling, which hardly changes the ground state's gap. Unless it is said below, a deep level stays put while those edges move, so its depth changes by that edge's shift.", "The formation energies and levels are from single points in our DFT code with r²SCAN, at the same k-point, on the structures that VASP relaxed: the perfect cell's and the defect's at a charge of +1. The elements' energies are our DFT code's too, as the chemical potentials are. The structures, the spins, the orbitals that decide which states count and the band masses are VASP's. So are r²SCAN's own gap and band edges above.", "The level (+1/0) is shallow: no deeper state of its electron was found by a search that began in PBEsol, and a hydrogen-like model with a calculated band mass of 0.18 free-electron masses binds it by under 0.01 eV.", "At a charge of +1, it has 6 O at 2.02 Å, where Sn had 6 O at 2.08 Å.", "At a charge of −1 the extra electrons spread widely from each of the search's usual starting structures that settled in PBEsol, whose conduction band lies too low. So three distorted starting structures were relaxed again at a k-point where that band lies 1.59 eV higher. None gave a settled structure with those electrons localised in the gap. A DX centre isn't ruled out.", "O₂ is taken as no richer than at 1000 K and 1 bar, and all else is at 0 K. With the Fermi level less than 2.50 eV above the valence-band top its energy is below zero, so it would form until it had pushed the Fermi level back.", "Only the nearest neighbours are listed, so longer bonds may be left out. HSE06 often makes so wide a gap too narrow, by a few tenths of an eV or, in the widest, by over 2 eV, so levels may lie further from one edge or both than is given, and one just inside the true gap may be missed. The edges' error also passes into the formation energies of charged states, and of those with a shallow or localised carrier.", "The remaining notes are on the crystal's structure and ground state.", "The crystal lies 99 meV per atom above another structure of this formula, one from the Materials Project in space group P4_2/mnm."]}, "run_times": {"this_property": ["Our DFT code, r²SCAN single point (12 atoms, 5×5×5 k-mesh): 7 s on 4 vCPUs (Intel Xeon).", "Our DFT code, HSE06 single point with band energies (12 atoms, 5×5×5 k-mesh, bands at 1 k-point): 22 s on 16 vCPUs (Intel Xeon).", "Our DFT code, r²SCAN single point with band energies (12 atoms, 128 k-points, bands at 4 k-points): 6 s on 4 vCPUs (Intel Xeon).", "Our DFT code, r²SCAN DFPT Γ-point phonons, permittivity and Born charges with their ground state (12 atoms, 108 k-points, further k-points of its own for the field's response): 27 s on 16 vCPUs (AMD EPYC).", "pydefect, finite-size charge corrections, 9 runs: 2 to 3 s each on 4 vCPUs, summing to 22 s.", "Our DFT code, r²SCAN single point, 2 runs (96 atoms, 1 k-point): 9 s and 89 s (charged cell) on 4 vCPUs.", "Its runs, timed or not, include those on the perfect crystal, and any on an element, but not those behind its hull of competing phases."]}}